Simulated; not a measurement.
{"material": "amorphous Lu₁O₁.₂₉N₀.₁₄ on 4H-SiC", "family": "amorphous insulators on GaN and silicon carbide", "design": {"channel": "4H-SiC", "host": "Lu", "guest": null, "share": 0.5, "nitrogen": 0.1}, "what": "one cell of amorphous Lu₁O₁.₂₉N₀.₁₄", "formula": "Lu42N6O54", "method": "Quenched from the melt with the learned potential PET-MAD, which also gave the vibrations, and relaxed with its cell in r²SCAN (our DFT code). The gap with vibrations is from one snapshot, so its difference from the gap at rest is noisy. A gap is at Γ. It passes over one filled level for every 20 anions, and up to as many empty ones that are spread over fewer than ten atoms. The optical permittivity is from r²SCAN in VASP.", "check_against_measurements": {"summary": "Barriers for holes were compared with 18 photoemission values from three groups, mostly of simple oxides on GaN. A change of insulator within one group's values was 0.63 eV off, against 1.03 eV for predicting no change, but among the metal oxides alone it was hardly better than predicting no change. Barriers for electrons failed the same check (1.6 eV off, no better than no change), and oxynitrides, the interface's own dipole and the other properties are unchecked.", "properties": {"barrier for holes": {"bar": "missed, with an error in a change of 0.63 eV, where 0.5 was allowed and predicting no change gives 1.03", "least_change_taken_as_resolved": "0.65 eV"}}, "failed": {"barrier for electrons": "an error in a change of 1.63 eV, against a bar of 0.50 and 1.60 for predicting no change"}}, "known_limit": "Against 12 measured cases on GaN and SiC, ten of this method's conduction edges were within about 0.8 eV, as often high as low. MgO's was about 3 eV too low, and that of an oxide of Al and Ti 1.5 eV too high. So a change in the barrier for electrons between insulators was no better than predicting none.", "caveats": ["By our own rule, a cell is partly crystallised if its cations' strongest Bragg peak is over half a perfect crystal's. Glassy ones have 0.15 to 0.4 of it, and some lie between.", "The hybrid's gaps of these glasses can miss those of real films by about 2 eV either way. Silica's is 9.9 eV against a measured 8.9 (Afanas'ev and Stesmans, 2000), and MgO's barriers on GaN are 2.3 eV for holes and 0.1 for electrons, against a measured 1.2 and 2.8 (Supardan and colleagues, 2019)."], "quench_ps": 13.8, "partly_crystallised": false, "density_g_cm3": 9.335, "optical_permittivity_zz": 3.946, "gap_ev": {"r2scan": 2.843, "hse06": 3.685, "dielectric_dependent_pbe0": 4.433, "dielectric_dependent_pbe0_with_vibrations": 4.24}, "cations": {"Lu": {"anions_around": 5.762, "median_bond_angstrom": 2.227}}, "largest_force_left_ev_angstrom": 0.02, "structure_from_learned_potential": {"lattice_angstrom": [[11.376, 0.0, 0.0], [0.0, 11.376, 0.0], [0.0, 0.0, 11.376]], "sites_fractional": [["Lu", 0.059, 0.2991, 0.7044], ["O", 0.7926, 0.4035, 0.5114], ["Lu", 0.4391, 0.1369, 0.2461], ["O", 0.0807, 0.2224, 0.2805], ["Lu", 0.8156, 0.137, 0.8829], ["O", 0.1044, 0.8055, 0.9552], ["N", 0.7007, 0.1351, 0.5519], ["O", 0.458, 0.7427, 0.8274], ["O", 0.6601, 0.2512, 0.838], ["Lu", 0.0661, 0.9844, 0.8721], ["Lu", 0.2727, 0.7933, 0.8528], ["Lu", 0.8389, 0.8292, 0.8299], ["O", 0.168, 0.3405, 0.0247], ["O", 0.2153, 0.6093, 0.8412], ["Lu", 0.8751, 0.5446, 0.6411], ["O", 0.0268, 0.1975, 0.5348], ["O", 0.3835, 0.2737, 0.8934], ["Lu", 0.5261, 0.182, 0.961], ["Lu", 0.7729, 0.6311, 0.1389], ["O", 0.4491, 0.4807, 0.3821], ["O", 0.1685, 0.6795, 0.523], ["O", 0.215, 0.354, 0.4308], ["Lu", 0.8839, 0.0858, 0.6022], ["Lu", 0.255, 0.0429, 0.6851], ["Lu", 0.693, 0.1097, 0.3566], ["O", 0.8397, 0.2147, 0.3001], ["Lu", 0.2356, 0.1789, 0.9562], ["Lu", 0.5419, 0.9052, 0.8129], ["O", 0.109, 0.0504, 0.0544], ["O", 0.0725, 0.5634, 0.0596], ["O", 0.026, 0.4652, 0.5657], ["O", 0.5423, 0.3863, 0.5973], ["N", 0.6259, 0.7657, 0.1165], ["O", 0.8694, 0.7232, 0.9885], ["Lu", 0.2206, 0.878, 0.3679], ["Lu", 0.9491, 0.3296, 0.4178], ["O", 0.9903, 0.4515, 0.2877], ["Lu", 0.7297, 0.7769, 0.5576], ["Lu", 0.268, 0.9516, 0.092], ["Lu", 0.4782, 0.4205, 0.2037], ["Lu", 0.1881, 0.1612, 0.4235], ["O", 0.3595, 0.5586, 0.6082], ["Lu", 0.3151, 0.4469, 0.9218], ["N", 0.3713, 0.535, 0.0882], ["O", 0.5899, 0.3237, 0.0643], ["Lu", 0.0284, 0.6148, 0.379], ["Lu", 0.0439, 0.8208, 0.5898], ["Lu", 0.2219, 0.6551, 0.1249], ["Lu", 0.9873, 0.8337, 0.1022], ["O", 0.443, 0.9898, 0.69], ["O", 0.6883, 0.8541, 0.3944], ["O", 0.1581, 0.8819, 0.7282], ["O", 0.1589, 0.8277, 0.1908], ["O", 0.0487, 0.8139, 0.3961], ["O", 0.8739, 0.2367, 0.729], ["O", 0.8806, 0.9122, 0.5344], ["O", 0.9123, 0.708, 0.2338], ["O", 0.3403, 0.1761, 0.5549], ["N", 0.9457, 0.7094, 0.7269], ["O", 0.8018, 0.4746, 0.0379], ["O", 0.3837, 0.7797, 0.3512], ["O", 0.7172, 0.4907, 0.742], ["Lu", 0.6312, 0.4779, 0.4359], ["Lu", 0.6713, 0.424, 0.9113], ["O", 0.8731, 0.9647, 0.213], ["Lu", 0.5295, 0.5665, 0.698], ["O", 0.3458, 0.2949, 0.2286], ["O", 0.9044, 0.9959, 0.7645], ["Lu", 0.3539, 0.3654, 0.5572], ["Lu", 0.7183, 0.9349, 0.0821], ["O", 0.5952, 0.2589, 0.2983], ["O", 0.1771, 0.9878, 0.5167], ["Lu", 0.8745, 0.846, 0.3559], ["O", 0.509, 0.5146, 0.8826], ["O", 0.8874, 0.9605, 0.9802], ["O", 0.6071, 0.0239, 0.1956], ["O", 0.6744, 0.4976, 0.2489], ["O", 0.2014, 0.5798, 0.2958], ["O", 0.3942, 0.0956, 0.0687], ["O", 0.5081, 0.0277, 0.3951], ["Lu", 0.3328, 0.619, 0.4266], ["Lu", 0.707, 0.3035, 0.6533], ["O", 0.2777, 0.0342, 0.2814], ["O", 0.8689, 0.6676, 0.4869], ["Lu", 0.7469, 0.3304, 0.174], ["N", 0.8732, 0.2366, 0.0389], ["Lu", 0.967, 0.1294, 0.1653], ["O", 0.9973, 0.4564, 0.8223], ["Lu", 0.9858, 0.3969, 0.0032], ["Lu", 0.5107, 0.0971, 0.5596], ["Lu", 0.4868, 0.6703, 0.0088], ["Lu", 0.0256, 0.6384, 0.8931], ["N", 0.1319, 0.1477, 0.796], ["O", 0.6455, 0.0203, 0.9266], ["O", 0.6148, 0.6317, 0.5422], ["O", 0.2827, 0.981, 0.895], ["Lu", 0.1737, 0.5533, 0.6636], ["O", 0.6819, 0.8253, 0.7324], ["O", 0.3423, 0.7837, 0.0373], ["Lu", 0.1792, 0.386, 0.2432], ["Lu", 0.5423, 0.8595, 0.2883], ["O", 0.234, 0.383, 0.7061]]}, "structure_after_r2scan": {"lattice_angstrom": [[11.237, -0.265, -0.248], [-0.265, 11.314, -0.377], [-0.248, -0.377, 11.633]], "sites_fractional": [["Lu", 0.0623, 0.2991, 0.7301], ["O", 0.7913, 0.3909, 0.5082], ["Lu", 0.4338, 0.1493, 0.2437], ["O", 0.0741, 0.2128, 0.3137], ["Lu", 0.7952, 0.1347, 0.878], ["O", 0.1161, 0.8247, 0.9613], ["N", 0.7119, 0.1255, 0.5424], ["O", 0.4588, 0.7489, 0.8239], ["O", 0.6347, 0.2367, 0.8202], ["Lu", 0.0499, 0.9889, 0.8722], ["Lu", 0.2787, 0.8109, 0.8608], ["Lu", 0.8285, 0.8104, 0.8289], ["O", 0.1008, 0.3061, 0.0968], ["O", 0.2174, 0.6259, 0.8274], ["Lu", 0.8638, 0.5477, 0.6233], ["O", 0.0267, 0.1952, 0.5525], ["O", 0.3666, 0.2865, 0.9155], ["Lu", 0.4964, 0.1585, 0.946], ["Lu", 0.7597, 0.6319, 0.1381], ["O", 0.451, 0.489, 0.3601], ["O", 0.1734, 0.6771, 0.5168], ["O", 0.2291, 0.3524, 0.4481], ["Lu", 0.8835, 0.0806, 0.6115], ["Lu", 0.2711, 0.0482, 0.7024], ["Lu", 0.6936, 0.1244, 0.3518], ["O", 0.8363, 0.2255, 0.2907], ["Lu", 0.2223, 0.205, 0.002], ["Lu", 0.5362, 0.9127, 0.7813], ["O", 0.1068, 0.0523, 0.0573], ["O", 0.0707, 0.5819, 0.0629], ["O", 0.0212, 0.4519, 0.598], ["O", 0.5444, 0.3235, 0.5556], ["N", 0.6313, 0.7735, 0.1143], ["O", 0.8699, 0.708, 0.9792], ["Lu", 0.2316, 0.8804, 0.3783], ["Lu", 0.9519, 0.3251, 0.4312], ["O", 0.9924, 0.4467, 0.307], ["Lu", 0.7391, 0.7706, 0.5414], ["Lu", 0.2493, 0.9518, 0.1129], ["Lu", 0.47, 0.4324, 0.1787], ["Lu", 0.1804, 0.1536, 0.4516], ["O", 0.3841, 0.5634, 0.6076], ["Lu", 0.3345, 0.463, 0.8874], ["N", 0.3777, 0.5478, 0.0664], ["O", 0.5754, 0.3134, 0.055], ["Lu", 0.029, 0.6284, 0.3583], ["Lu", 0.0501, 0.8181, 0.5891], ["Lu", 0.2336, 0.6549, 0.134], ["Lu", 0.9826, 0.8289, 0.0948], ["O", 0.453, 0.9709, 0.6372], ["O", 0.6913, 0.84, 0.3829], ["O", 0.1595, 0.8937, 0.743], ["O", 0.1568, 0.8207, 0.2015], ["O", 0.0532, 0.8235, 0.3983], ["O", 0.8711, 0.2339, 0.74], ["O", 0.8881, 0.9063, 0.5352], ["O", 0.9069, 0.7141, 0.2312], ["O", 0.3334, 0.1778, 0.5804], ["N", 0.9484, 0.7077, 0.7289], ["O", 0.7864, 0.4708, 0.0382], ["O", 0.3889, 0.7777, 0.3486], ["O", 0.7168, 0.4836, 0.7429], ["Lu", 0.625, 0.4452, 0.4198], ["Lu", 0.6569, 0.4112, 0.9038], ["O", 0.8811, 0.9722, 0.2074], ["Lu", 0.5578, 0.6094, 0.7057], ["O", 0.335, 0.3002, 0.2007], ["O", 0.8827, 0.9886, 0.7684], ["Lu", 0.3633, 0.3647, 0.5758], ["Lu", 0.7168, 0.9457, 0.0774], ["O", 0.5925, 0.2708, 0.2994], ["O", 0.1821, 0.9811, 0.5324], ["Lu", 0.8809, 0.8641, 0.3483], ["O", 0.5147, 0.5244, 0.8658], ["O", 0.8825, 0.9463, 0.9781], ["O", 0.6059, 0.0318, 0.1924], ["O", 0.6703, 0.4987, 0.2418], ["O", 0.2087, 0.574, 0.2933], ["O", 0.3733, 0.0954, 0.0724], ["O", 0.5057, 0.0379, 0.3806], ["Lu", 0.3444, 0.6185, 0.4275], ["Lu", 0.7125, 0.2989, 0.6491], ["O", 0.2721, 0.0396, 0.2927], ["O", 0.8886, 0.6665, 0.4835], ["Lu", 0.7347, 0.3274, 0.1651], ["N", 0.8505, 0.2324, 0.0365], ["Lu", 0.9693, 0.1487, 0.1614], ["O", 0.0185, 0.4419, 0.8551], ["Lu", 0.9697, 0.4071, 0.0216], ["Lu", 0.5115, 0.11, 0.5467], ["Lu", 0.4876, 0.691, 0.0009], ["Lu", 0.0331, 0.6344, 0.8881], ["N", 0.1397, 0.1504, 0.8233], ["O", 0.6393, 0.0146, 0.9199], ["O", 0.6493, 0.601, 0.5437], ["O", 0.3798, 0.9929, 0.8529], ["Lu", 0.1818, 0.5564, 0.6526], ["O", 0.6689, 0.7847, 0.7174], ["O", 0.3476, 0.8023, 0.0452], ["Lu", 0.1752, 0.3754, 0.2689], ["Lu", 0.5429, 0.8646, 0.2792], ["O", 0.2452, 0.3949, 0.7176]]}, "run_times": ["r²SCAN and HSE06 on the channel's crystal in our DFT code (8 atoms): 8 s on 16 vCPUs (Intel Xeon).", "melt, quench and vibrations of the glass with PET-MAD, 6 runs (102 atoms): 1,807 to 3,813 s each on 4 vCPUs (AMD EPYC).", "r²SCAN relaxation of the glass in our DFT code, 6 runs (102 atoms): 217 to 695 s each on 16 vCPUs (AMD EPYC).", "levels of the glass in our DFT code, once with HSE06 and twice with dielectric-dependent PBE0, 6 runs (102 atoms): 584 to 1,230 s each on 16 vCPUs (AMD EPYC, Intel Xeon).", "melt and quench of the insulator on the channel with PET-MAD, 10 runs (274 atoms): 590 to 1,756 s each on 16 vCPUs (AMD EPYC, Intel Xeon).", "r²SCAN relaxation of the stack in our DFT code, 10 runs (370 atoms): 278 to 887 s each on 16 vCPUs (AMD EPYC, Intel Xeon)."]}